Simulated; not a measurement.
{"formula": "Rb3YTh2Te6", "space_group": "C2/m", "property": "relaxed structure and formation energy", "method": {"name": "r²SCAN+rVV10", "program": "our DFT code"}, "notes": ["A learned potential took the relaxation's first steps, and DFT finished it. No distortion of lower symmetry was looked for, except any that an order of spins or orbitals brings, so the crystal may be unstable against one.", "The values with spin–orbit coupling rest on a further run, with no atom moved. All the others leave it out. In our tests on ThN and ThTe, the coupling raised the formation energy by 0.01 eV per atom in our DFT code, but by 0.06 and 0.03 in VASP.", "The hull is built from a list of measured and predicted phases of these elements, in the same method. Most of those were relaxed by a learned potential and then loosely by DFT, which in a few left the potential's cell as it was.", "In our tests the cohesive energies of 22 transition metals missed by 0.4 eV per atom on average, and a compound carries its elements' errors in proportion.", "In our tests the cohesive energies of Th to Cm missed by up to 1 eV per atom.", "The states at the Fermi level are averaged over about 0.1 eV.", "A label such as Rb1 counts that element's sites, in the structure's order.", "The formation energy is relative to bcc Rb, hcp Y (ferromagnetic in r²SCAN+rVV10, unlike the real metal; the moments lower that metal by about 40 meV per Y atom), fcc Th and trigonal Te.", "Our list of phases has no other structure of this formula, so none was compared.", "Thorium has no stable isotope, so this crystal is radioactive."], "values": {"formation_energy_eV_per_atom": -1.463, "energy_above_hull_meV_per_atom": 33, "cohesive_energy_eV_per_atom": 4.34, "band_gap_eV": 0.0, "states_at_fermi_level_per_eV_per_atom": 0.55, "unenhanced_sommerfeld_coefficient_mJ_per_K2_per_mol_of_atoms": 1.29, "density_g_per_cm3": 5.84, "volume_Å3_per_atom": 37.31, "magnetic_order": "none", "formation_energy_with_spin_orbit_eV_per_atom": -1.458, "band_gap_with_spin_orbit_eV": 0.0, "states_at_fermi_level_with_spin_orbit_per_eV_per_atom": 0.54, "dimensions_of_bonding": 3, "is_polar": false, "nearest_neighbours_Å": {"Y–Te": 3.12, "Th–Te": 3.17, "Rb–Te": 3.58}, "neighbours": {"Rb1": "6 Te (4 at 3.58 and 2 at 3.62 Å) [RbTe₆ octahedron, angles 76 to 104°]", "Rb2": "6 Te (2 at 3.58, 2 at 3.59 and 2 at 3.60 Å) [RbTe₆ octahedron, angles 76 to 103°]", "Y": "6 Te at 3.12 Å [YTe₆ octahedron]", "Th": "6 Te at 3.17 Å [ThTe₆ octahedron]", "Te1": "1 Y at 3.12 Å, 2 Th at 3.17 Å and 3 Rb (2 at 3.59 and 1 at 3.62 Å)", "Te2": "1 Y at 3.12 Å, 2 Th at 3.17 Å and 3 Rb (2 at 3.58 and 1 at 3.60 Å)"}, "lowest_mixture_of_other_formulas": [{"formula": "Rb2ThTe3", "space_group": "C2/m", "share_of_atoms": 0.5, "formation_energy_eV_per_atom": -1.46, "structure_is_by_analogy": true}, {"formula": "RbYTe2", "space_group": "R-3m", "share_of_atoms": 0.333, "formation_energy_eV_per_atom": -1.66, "structure_is_by_analogy": true}, {"formula": "ThTe", "space_group": "Pm-3m", "share_of_atoms": 0.167, "formation_energy_eV_per_atom": -1.277, "structure_is_from": "the Materials Project"}], "energy_above_that_mixture_meV_per_atom": 33}, "structure": {"cell": {"a": 7.758, "b": 13.438, "c": 8.97, "beta": 106.76}, "sites": [["Rb", "2a", 0, 0, 0], ["Rb", "4g", 0, 0.3314, 0], ["Y", "2d", 0, 0.5, 0.5], ["Th", "4h", 0, 0.1662, 0.5], ["Te", "4i", 0.2426, 0, 0.7111], ["Te", "8j", 0.2342, 0.3358, 0.71]], "relaxed_in": "r²SCAN+rVV10", "before_relaxation": {"source": "a calculated one from the Alexandria database", "space_group": "C2/m", "cell": {"a": 7.814, "b": 13.531, "c": 9.101, "beta": 106.63}, "sites": [["Rb", "2a", 0, 0, 0], ["Rb", "4g", 0, 0.3318, 0], ["Y", "2d", 0, 0.5, 0.5], ["Th", "4h", 0, 0.1663, 0.5], ["Te", "4i", 0.2405, 0, 0.7079], ["Te", "8j", 0.2334, 0.3354, 0.707]]}}, "notes_on_the_results": {"notes": ["Through its 6 Te, Y shares edges with 6 Th. Through its 6 Te, Th shares edges with 3 Y and 3 Th. That count leaves out Rb.", "No lower state came from starting with parallel or opposed spins."], "on_the_method": {"known_error": "On compounds with a large volume per atom in our tests, it missed measured formation enthalpies by 0.06 eV per atom and volumes by 1.7% on average. Its competing phases and elements may have used any of our builds. Put on one zero, their energies agreed within 0.13 meV per atom in nine of ten, but about one magnetic run in fifty ended in another state."}}, "run_times": {"relaxation_and_ground_state": ["The learned potential PET-MAD, first guess at the structure, which DFT may not use (12 atoms): 10 s on 4 vCPUs (AMD EPYC).", "Our DFT code, r²SCAN+rVV10 single point (12 atoms, 3×3×3 k-mesh, spin-polarised): 26 s on 4 vCPUs (Intel Xeon).", "Our DFT code, r²SCAN+rVV10 single point, 9 runs (light settings): from 5 s (12 atoms, 80 k-points) to 2.1 min (24 atoms, 40 k-points, spin-polarised) on 16 vCPUs, summing to 6.7 min.", "Our DFT code, r²SCAN+rVV10 relaxation, 2 runs (12 atoms): 24 s (100 k-points, 5 steps) and 38 s (245 k-points, 3 steps) on 16 vCPUs (Intel Xeon).", "Our DFT code, r²SCAN+rVV10 single point with band energies (12 atoms, 100 k-points, bands at 160 k-points): 35 s on 16 vCPUs (Intel Xeon).", "Our DFT code, r²SCAN+rVV10 single point with density of states (12 atoms, 48 k-points, 384-point k-mesh for the density of states): 21 s on 16 vCPUs (Intel Xeon).", "Our DFT code, r²SCAN+rVV10+SOC single point with density of states (12 atoms, 48 k-points, 384-point k-mesh for the density of states): 49 s on 16 vCPUs (AMD EPYC).", "Together these used 2.6 vCPU-hours."]}}